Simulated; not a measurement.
{"formula": "Mn2OF3", "space_group": "Cmcm", "property": "band gap", "method": {"name": "HSE06, without phonons or spin–orbit coupling", "program": "dft", "known_error": "In our tests on 44 magnetic insulators of 3d metals, HSE06 missed the measured gap, mostly an edge of absorption, by 0.7 eV on average, and was usually too wide."}, "notes": ["The least direct gap is taken within one spin.", "HSE06's band edges were sought on its k-mesh, at points where the ground state's bands lie at or near their edges, and where its own levels pointed to a narrower gap. So a place that symmetry doesn't fix is usually taken from those bands, and is only rough.", "HSE06 can hold up moments and open a false gap in a compound that is really a metal, as many with one d electron or a mixed valence are.", "Coordinates of k are in the reciprocal axes of the conventional cell.", "The remaining notes are on the crystal's structure and ground state.", "r²SCAN+U can choose the wrong magnetic order, or give one to a crystal that really has none."], "values": {"band_gap_eV": 1.51, "gap_type": "indirect", "valence_top_at": "near k = (0, 0.38, 0.14)", "conduction_bottom_at": "zone-boundary point k = (1, 0, 0)", "least_direct_gap_eV": 1.69, "least_direct_gap_at": "zone-boundary point k = (1, 0, 0)", "sizes_of_the_largest_moments_within_atomic_spheres_μB": {"Mn": 4.09}}, "structure": {"cell": {"a": 6.884, "b": 6.665, "c": 6.243}, "sites": [["Mn", "4a", 0, 0, 0], ["Mn", "4c", 0, 0.4626, 0.25], ["O", "4c", 0, 0.164, 0.25], ["F", "4c", 0, 0.7792, 0.25], ["F", "8e", 0.2937, 0, 0]], "relaxed_in": "r²SCAN+U (U = 1.7 eV on Mn)", "starting_structure": "a calculated one from the Alexandria database"}, "ground_state": {"method": "r²SCAN+U", "program": "dft", "energy_above_hull_meV_per_atom": 33, "band_gap_eV": 0.48, "magnetic_order": "ferromagnetic"}, "notes_on_the_results": {"notes": ["Both edges belong to the majority spin."]}, "run_times": {"this_property": ["HSE06 single point with band energies (12 atoms, 64 k-points, bands at 2 k-points, spin-polarised): 57 s on 16 vCPUs (Intel Xeon)."]}}